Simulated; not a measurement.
{"property": "segregation of a dopant, solute or vacancy to a planar fault", "host": "Ti", "host_structure": "hcp", "fault": "I2 stacking fault on (0 0 0 1)", "guest": "Mo on a site of Ti", "series": ["Guests on sites of Ti at the I2 stacking fault on (0 0 0 1) in hcp Ti"], "definition": "A segregation energy is that of the cell with the guest at a site, less that with it at the reference, 10.5 Å from the fault's middle. A negative one means that the fault binds the guest.", "method": "r²SCAN, with plane waves and PAW, in a fixed periodic cell of 120 sites, in which the faults lie 23 Å apart and the guest 10.2 Å from its images. The learned potential PET-MAD, which knows no charge, relaxed 15 starts, with the guest or its neighbours pushed off each site. r²SCAN relaxed every atom, from each ideal site, keeping each start's symmetry. The plane waves faded out smoothly about a cutoff of 450 eV, with Gaussian smearing of 0.2 eV, and energies are taken to zero width. It was relaxed on 3×3×1 k-points, and its energy is on 6×6×2. The DFT code's search for lower electronic states ran on each final structure, on the coarser mesh, and included magnetic ones. PBEsol and RPBE repeated the main sites as single points on r²SCAN's structures, at 330 and 330 eV. The structures were scaled by 0.989 for PBEsol and 1.011 for RPBE, which brings the pure host to that functional's own volume. There is no spin–orbit coupling, and no vibration or temperature. Neighbours are listed out to 3.51 Å, or to 1.22 times the nearest one's distance if that is more. As the guest left the centre of a far site, it was also pushed that way at each site where it had stayed at the centre, and the opposite way to its move at every site, and relaxed again.", "known_errors": "No segregation energy has been checked directly. The changes that they imply in an intrinsic fault's energy missed their check against four measured alloys of Cu and Ag, with 5 to 10% of solute: all fell, as measured, but the median error was 75% (8 mJ/m²), and the three of Cu fell too far. Wider or longer cells, or denser k-meshes, moved the energies of ten substitutional solutes in nonmagnetic elemental metals by 0.005 eV (5%) on average, and at most by 0.02. Larger cells weren't tried in compounds. A search with three times the starts and no symmetry changed one of 13 cases drawn at random, none of them an interstitial, by over 0.01 eV. That was Ni in TiN, by 0.06, which can leave its site in several directions. A metal's expansion is an estimate, corrected by the finer mesh's stress and a guessed stiffness, and can differ by 0.05 Å from its relaxed structure's.", "doubts": ["Some of these results are doubtful; see the notes after them."], "segregation_energy_on_the_site_nearest_the_fault's_middle_eV": {"r2SCAN": -0.254, "PBEsol": -0.205, "RPBE": -0.2}, "agreement": "The methods agree on the sign. They span 0.054, or 25% of their mean size.", "sites": [{"height_ang": -1.17, "segregation_energy_eV": {"r2SCAN": -0.254, "PBEsol": -0.205, "RPBE": -0.2}, "r2SCAN": {"without_the_guest": {"stacking": "cubic", "neighbours_ang": "3 Ti at 2.888, 3 Ti at 2.895, 6 Ti at 2.936"}, "neighbours_ang": "2 Ti at 2.856, 1 Ti at 2.862, 3 Ti at 2.867, 6 Ti at 2.951", "move_off_the_site_ang": 0.02, "segregation_on_the_coarser_mesh_eV": -0.221}}, {"height_ang": -3.51, "segregation_energy_eV": {"r2SCAN": -0.115, "PBEsol": -0.119, "RPBE": -0.099}, "r2SCAN": {"without_the_guest": {"stacking": "hexagonal", "neighbours_ang": "3 Ti at 2.883, 3 Ti at 2.888, 6 Ti at 2.936"}, "neighbours_ang": "2 Ti at 2.720, 2 Ti at 2.814, 2 Ti at 2.819, 2 Ti at 2.901, 1 Ti at 3.007, 1 Ti at 3.048, 2 Ti at 3.146", "move_off_the_site_ang": 0.29, "segregation_on_the_coarser_mesh_eV": -0.106}}, {"height_ang": -5.84, "segregation_energy_eV": {"r2SCAN": -0.017}, "r2SCAN": {"without_the_guest": {"stacking": "hexagonal", "neighbours_ang": "3 Ti at 2.868, 3 Ti at 2.883, 6 Ti at 2.936"}, "neighbours_ang": "2 Ti at 2.739, 2 Ti at 2.787, 2 Ti at 2.804, 2 Ti at 2.934, 1 Ti at 2.997, 1 Ti at 3.040, 2 Ti at 3.099", "move_off_the_site_ang": 0.27, "segregation_on_the_coarser_mesh_eV": -0.014}}, {"height_ang": -8.16, "segregation_energy_eV": {"r2SCAN": 0.001}, "r2SCAN": {"without_the_guest": {"stacking": "hexagonal", "neighbours_ang": "3 Ti at 2.868, 3 Ti at 2.876, 6 Ti at 2.936"}, "neighbours_ang": "2 Ti at 2.728, 4 Ti at 2.794, 2 Ti at 2.935, 2 Ti at 3.011, 2 Ti at 3.124", "move_off_the_site_ang": 0.29, "segregation_on_the_coarser_mesh_eV": 0.004}}, {"height_ang": -10.48, "role": "the reference", "stands_at_eV": 0.0, "r2SCAN": {"without_the_guest": {"stacking": "hexagonal", "neighbours_ang": "3 Ti at 2.871, 3 Ti at 2.876, 6 Ti at 2.936"}, "neighbours_ang": "2 Ti at 2.724, 4 Ti at 2.791, 2 Ti at 2.938, 2 Ti at 3.022, 2 Ti at 3.118", "move_off_the_site_ang": 0.29}}], "change_in_the_fault's_energy_for_each_percent_of_those_sites_mJ_per_m2": {"about": "It's an estimate for dilute guests spread at random, with no segregation. One part sums the energies on the 6 atomic planes of Ti nearest the fault, and is uncertain by about 0.6, from the reference alone. The other is from the fault's own stress, as each per cent changes the lattice by −0.043%, taken as alike along all axes.", "r2SCAN": -16.9, "its_parts": {"from_the_sites": -16.6, "from_the_lattice": -0.3}}, "relaxation_volume_at_the_reference_from_the_cell's_pressure_r2SCAN_ang3": -2.2, "clean_fault_r2SCAN": {"energy_mJ_per_m2": 343, "expansion_along_the_normal_ang": 0.08, "volume_for_each_site_ang3": 17.38}, "perfect_crystal_r2SCAN": {"space_group": "P6_3/mmc (194)", "unstrained_cell_to_which_the_indices_refer": {"a_ang": 2.936, "b_ang": 2.936, "c_ang": 4.639, "alpha": 90.0, "beta": 90.0, "gamma": 120.0}, "bulk_modulus_at_fixed_shape_and_sites_GPa": 117}, "structures_r2SCAN": {"about": "The atoms are those nearest the guest, in Å from it, with z along the fault's normal.", "cell_ang": [[8.808, -5.085, 0.0], [0.0, 10.17, 0.0], [-1.468, -0.848, 23.278]], "at_a_height_of_-1.17_ang": ["Mo 0.000 0.000 0.000", "Ti 0.003 -1.693 2.300", "Ti -1.465 0.850 2.300", "Ti 1.473 0.851 2.302", "Ti -1.428 -0.825 -2.345", "Ti 1.430 -0.825 -2.344", "Ti 0.001 1.651 -2.344", "Ti 1.472 2.558 -0.029", "Ti 2.951 -0.004 -0.029", "Ti -1.479 -2.553 -0.030", "Ti -2.951 -0.004 -0.030", "Ti -1.472 2.559 -0.030", "Ti 1.480 -2.554 -0.030", "Ti -2.933 -1.694 2.325", "Ti 2.941 -1.695 2.327", "Ti 0.003 3.394 2.327", "Ti 0.001 -3.413 -2.354", "Ti -2.955 1.707 -2.354", "Ti 2.956 1.707 -2.355", "Ti 0.002 0.001 -4.680", "Ti -1.461 -0.843 4.643", "Ti 1.467 -0.843 4.642", "Ti 0.003 1.692 4.642", "Ti -1.464 -4.221 2.323", "Ti -4.388 0.843 2.323", "Ti 1.472 -4.221 2.323", "Ti -2.919 3.386 2.323", "Ti 2.948 -3.374 -2.348", "Ti -1.448 4.240 -2.348", "Ti 4.397 -0.864 -2.347"], "at_the_reference": ["Mo 0.000 0.000 0.000", "Ti 1.207 2.442 -0.003", "Ti 2.718 -0.176 -0.003", "Ti 1.190 -1.008 2.315", "Ti -0.278 1.535 2.315", "Ti 1.187 -1.009 -2.317", "Ti -0.280 1.533 -2.317", "Ti 1.194 -2.684 -0.004", "Ti -1.728 2.376 -0.004", "Ti -1.688 -0.974 2.308", "Ti -1.689 -0.975 -2.310", "Ti -1.647 -2.648 -0.005", "Ti -3.117 -0.102 -0.005", "Ti 2.663 1.537 2.279", "Ti 2.662 1.537 -2.281", "Ti -0.258 -3.568 2.340", "Ti -3.219 1.560 2.340", "Ti -0.259 -3.569 -2.343", "Ti -3.220 1.560 -2.343", "Ti -0.265 -0.153 4.624", "Ti -0.268 -0.155 -4.635", "Ti 4.179 2.413 -0.004", "Ti 4.155 -0.992 -2.323", "Ti 1.218 4.094 -2.323", "Ti 4.156 -0.992 2.321", "Ti 1.219 4.095 2.321", "Ti -0.245 4.955 -0.004", "Ti 4.168 -2.690 -0.004", "Ti 2.675 -3.520 2.310", "Ti -1.711 4.077 2.310"]}, "notes_on_the_results": {"doubts": ["The lowest form found isn't the same at every site, so a lower one may have been missed at some."]}, "run_times": ["r²SCAN relaxation of the perfect crystal, in the DFT code (2 atoms): 17 s on 8 vCPUs (AMD EPYC).", "r²SCAN relaxation of a fault, with single points of it and of the perfect crystal, in the DFT code (10 atoms): 127 s on 16 vCPUs (AMD EPYC).", "a search of a guest's sites and forms on the learned potential PET-MAD (120 atoms): 36 s on 16 vCPUs (AMD EPYC).", "r²SCAN runs of the wide cell without a guest, in the DFT code, 2 runs (120 atoms): 98 to 194 s each on 16 vCPUs (AMD EPYC).", "r²SCAN relaxation and single point of a guest at one site, in the DFT code, 10 runs (120 atoms): 713 to 1,790 s each on 32 vCPUs (AMD EPYC, Intel Xeon).", "r²SCAN relaxation and single point of a guest at one site, in the DFT code (120 atoms): 56 s on one H100.", "PBEsol search for the perfect crystal's volume, in the DFT code (2 atoms): 5 s on 8 vCPUs (AMD EPYC).", "PBEsol single points on r²SCAN's structures, in the DFT code, 3 runs (120 atoms): 425 to 607 s each on 16 vCPUs (AMD EPYC, Intel Xeon 6975P-C).", "RPBE search for the perfect crystal's volume, in the DFT code (2 atoms): 7 s on 8 vCPUs (AMD EPYC).", "RPBE single points on r²SCAN's structures, in the DFT code, 3 runs (120 atoms): 516 to 669 s each on 16 vCPUs (AMD EPYC 9755, Intel Xeon 6975P-C)."]}